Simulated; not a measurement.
{"property": "core-level binding energies and their shifts (XPS)", "surface": "bare Ru(0001)", "species": "MeOH (methanol), adsorbed whole. Its O is bonded to 1 Ru of the surface.", "structure_from": "r²SCAN+rVV10 in our DFT code relaxed it, after a search with a learned potential. It's the lowest structure found in which the adsorbate stays whole, and its reactions, which may lead lower, weren't searched for. In that functional it lies at -0.91 eV from the clean slab and the free adsorbate.", "series": ["Core levels after adsorption of water and the alcohols, ROH, on bare Ru(0001), changing the group R", "Core levels after adsorption of MeOH on the close-packed faces of bare metals, changing the metal", "Core levels after adsorption of MeOH on the metals, nitrides and oxides that meet in selective deposition, changing the surface", "Core levels after adsorption of MeOH on Ru(0001), changing how the surface is ended"], "slab": "The slab was cut from the bulk crystal, with 4 atomic layers. The lowest 2 are held at the bulk's places. Here its cell has 64 Ru, C, O and 4 H in all, on 1.01 nm², which makes 0.99 of the added species per nm².", "definition": "A binding energy is the energy that takes one electron out of that atom's core shell, with the other electrons relaxed and the nuclei held, as in the main line of an X-ray photoelectron spectrum (XPS). It counts from the Fermi level. For a shift from a gas, the clean face's work function is added. A shift is this line less the other, so that a positive one is a higher binding energy. Its initial-state part is the change in the depth of the shell's Kohn–Sham level without a hole, and its final-state part is the rest, which is negative where the hole is better screened. Satellites, multiplets and vibrations are left out.", "method": "Plane-wave PAW DFT in VASP 6.6.1, in r²SCAN, RPBE and PBEsol, all on that one structure, with a cutoff of 450 eV, real-space projectors, Gaussian smearing of 0.15 eV, a shifted 3×3 mesh, and the Coulomb kernel cut off across the vacuum. The PAW files are Ru, C, O and H. Each energy is the difference of two self-consistent total energies, with and without the hole (ΔSCF). The hole is spherical and has no spin, and the rest of the core is frozen. The runs have no spin. The electron goes to the Fermi level. Our own classical correction, for a charge and its mirror image with the calculated dipole, takes out the repulsion of the hole's periodic images. Charges are Bader's, from critic2, and count the hole's own. They're only a rough guide to a shift, since a hole makes its atom's basin swell, and the border between two atoms of one element moves easily. So a species' gain of Bader electrons overstates what the hole draws from the slab, most of all where its atom is bonded to the surface. A bond here is a distance within about 0.4 Å of the sum of two covalent radii.", "scale": "The calculation gives only differences, so each functional is made to match one measured line of each element, which no shift depends on: O 1s at 539.9 eV in H2O gas (as given by Ozaki et al., 2016); C 1s at 290.84 eV in CH4 gas (as given by Wang and Chong, 2025); Ru 3d5/2 at 280 eV from the Fermi level in ruthenium (as given by the X-Ray Data Booklet).", "known_errors": "Our lab check was on faces of metals, clean and with atoms or small molecules. r²SCAN missed 19 measured shifts of the substrate's own top atoms by 0.07 eV on average, or 20% of their mean size (RPBE by 0.06 eV and PBEsol by 0.06 eV), and by 0.1 at most, and had the right sign in 15 of the 15 of 0.2 eV or more. It missed 34 binding energies by 0.20 eV on average, or 0.05% (RPBE by 0.26 eV and PBEsol by 0.27 eV), and by 0.7 at most. In a change of those from one species or surface to another it missed by 0.29 eV, or 23% of the changes' mean size. That met our own marks. On the molecules by which we chose the PAW files, r²SCAN's shifts differed on average from those of all-electron PySCF, whose whole core relaxes, by 0.03 eV for O (2%; 8 molecules; 0.05 eV in the final-state part alone), 0.05 eV for C (1%; 10 molecules; 0.03 eV in the final-state part alone) and 0.34 eV for Ru (5%; 3 molecules; 0.07 eV in the final-state part alone). In tests on Al, Cu or Ru, a line moved by 0.02 eV on average and 0.07 at most with the holes twice as far apart, at the same coverage (6 holes, in PBEsol); by 0.01 eV on average and 0.02 at most with a finer k-mesh (6 holes, in PBEsol); by 0.04 eV on average and 0.14 at most with a cutoff of 600 eV and exact projectors (6 holes, in r²SCAN). At the top of a tall species the holes' distance moved one by 0.11 eV. No thicker slab of a metal was tested. No shift of a surface species from a free molecule was checked against measurements, and such a one also has the error of the face's vacuum level. The lines are for this coverage, and include the field of the species in the other cells. In three PBEsol tests outside metals, a quarter of the coverage moved a line by 0.14 to 0.37 eV, or 14 to 27% of the species' change to the vacuum level. A line also depends on its structure: bonds 0.02 Å shorter moved one molecule's Hf 4f by 0.22 eV.", "substrate": {"about": "Its own lines are of a hole in a supercell of 96 atoms of the bulk crystal, at the slab's calculated lattice. The scales' crystals have lattices of their own, so even a pure metal's line can differ a little from the one that sets its scale.", "binding_energy_eV": {"Ru 3d5/2": {"r²SCAN": 279.99, "RPBE": 280.0, "PBEsol": 279.99}}, "clean_face's_work_function_eV": {"r²SCAN": 5.05, "RPBE": 4.87, "PBEsol": 5.17}, "work_function_with_the_species_in_r²SCAN_eV": 4.27}, "lines": [{"line": "O 1s", "atom": "O1", "which_is": "O in MeOH, bonded to H and C, and to Ru of the surface", "atoms_like_it_with_itself": 1, "bond_lengths_ang": {"H": [0.97], "C": [1.44], "surface Ru": [2.24]}, "height_over_the_clean_face's_outermost_heavy_atom_ang": 2.3, "binding_energy_eV": {"r²SCAN": 533.1, "RPBE": 533.06, "PBEsol": 533.05}, "shifts": [{"from": "free MeOH's O bonded to H and C", "eV": {"r²SCAN": -0.95, "RPBE": -1.16, "PBEsol": -0.95}, "initial-state_part_in_r²SCAN_eV": 2.54, "final-state_part_in_r²SCAN_eV": -3.49}], "in_r²SCAN": {"bader_charge_without_and_with_the_hole_e": [-1.18, null], "species'_gain_of_bader_electrons_with_the_hole": 0.47, "correction_for_the_hole's_images_already_included_eV": -0.02}}, {"line": "C 1s", "atom": "C2", "which_is": "C in MeOH, bonded to 3 H and O", "atoms_like_it_with_itself": 1, "bond_lengths_ang": {"H": [1.09, 1.09, 1.09], "O": [1.44]}, "height_over_the_clean_face's_outermost_heavy_atom_ang": 3.1, "binding_energy_eV": {"r²SCAN": 286.24, "RPBE": 286.16, "PBEsol": 286.01}, "shifts": [{"from": "free MeOH's C bonded to 3 H and O", "eV": {"r²SCAN": -1.22, "RPBE": -1.41, "PBEsol": -1.29}, "initial-state_part_in_r²SCAN_eV": 1.49, "final-state_part_in_r²SCAN_eV": -2.71}], "in_r²SCAN": {"bader_charge_without_and_with_the_hole_e": [0.4, -0.66], "species'_gain_of_bader_electrons_with_the_hole": 0.42, "correction_for_the_hole's_images_already_included_eV": -0.06}}, {"line": "Ru 3d5/2", "atom": "Ru3", "which_is": "surface Ru bonded to 9 Ru, and to O of the species", "atoms_like_it_with_itself": 1, "bond_lengths_ang": {"Ru": "2.60 to 2.73", "species O": [2.24]}, "height_over_the_clean_face's_outermost_heavy_atom_ang": 0.0, "binding_energy_eV": {"r²SCAN": 279.84, "RPBE": 279.83, "PBEsol": 279.86}, "shifts": [{"from": "the substrate's own line", "eV": {"r²SCAN": -0.16, "RPBE": -0.17, "PBEsol": -0.13}, "initial-state_part_in_r²SCAN_eV": -0.11, "final-state_part_in_r²SCAN_eV": -0.05}], "in_r²SCAN": {"bader_charge_without_and_with_the_hole_e": [0.11, -0.17], "correction_for_the_hole's_images_already_included_eV": 0.0}}], "agreement_of_the_functionals": {"shifts_whose_sign_they_agree_on": 3, "shifts_whose_sign_they_disagree_on": 0, "their_mean_span": "0.15 eV, or 19% of the shifts' mean size"}, "clean_face's_top_atoms'_binding_energies_in_r²SCAN_eV": ["Ru bonded to 9 Ru, 0.0 Å deep: 279.65", "Ru bonded to 12 Ru, 2.0 Å deep: 280.16"], "structure": {"about": "In Å, with z along the outward normal. The atoms with lines are numbered, and the rest of the species and the slab's nearest atoms follow.", "cell_ang": [[10.788, 0.0, 0.0], [-5.394, 9.343, 0.0], [0.0, 0.0, 21.0]], "atoms": ["O1 0.00 0.00 0.00", "C2 -1.06 -0.54 0.82", "Ru3 -0.11 -0.05 -2.23", "H -2.02 -0.07 0.56", "H -1.11 -1.60 0.60", "H -0.82 -0.38 1.87", "H 0.09 0.95 0.18", "Ru -1.45 0.73 -4.32", "Ru -0.10 -1.61 -4.32", "Ru 1.25 0.73 -4.32", "Ru -1.46 2.31 -2.28", "Ru 1.25 -2.41 -2.28", "Ru 2.62 -0.04 -2.28", "Ru -2.82 -0.05 -2.28", "Ru -1.46 -2.41 -2.28", "Ru 1.26 2.31 -2.28"]}, "run_times": ["the ground state of a slab in VASP, in PBEsol and then RPBE and then r²SCAN (70 atoms): 1,297 s on 16 vCPUs (AMD EPYC).", "a core hole of a slab in VASP, in PBEsol and then RPBE and then r²SCAN, 3 runs (70 atoms): 1,205 to 1,930 s each on 16 vCPUs (AMD EPYC, Intel Xeon)."]}